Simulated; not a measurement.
{"formula": "KBiSnS3", "space_group": "P2_1/m", "property": "Bader charges", "method": {"name": "r²SCAN+rVV10, with Bader's analysis of the density", "program": "our DFT code", "known_error": "In our tests on over 100 crystals, our DFT code's and VASP's mean charges of an element differed by 0.01 e in the median, and by about 0.3 e at most, in perchlorates, where our DFT code's match a calculation with all the electrons."}, "notes": ["Sites are numbered by element in the order of the structure's list, and are given only where an element's atoms differ by 0.05 e or more.", "A Bader charge is not an oxidation state: in a salt it's usually smaller, and in an alloy it also counts how the atoms share the space.", "Our own script averages the atoms' charges, and gives any maximum of the density on a bond between two like atoms of a non-metal or metalloid to those atoms.", "The values leave out spin–orbit coupling.", "The remaining notes are on the crystal's structure and ground state.", "Without spin–orbit coupling, the gap in r²SCAN+rVV10 of a compound of Pb, Bi or Po can be far wider than the real one, as it is in PbTe and Bi₂Te₃.", "With spin–orbit coupling a gap in r²SCAN+rVV10 is usually too narrow, so it needn't be nearer the real one than the gap without."], "caution": "The crystal's structure or ground state is in some doubt; see the notes after the results.", "structure": {"cell": {"a": 7.549, "b": 3.987, "c": 11.629, "beta": 106.46}, "sites": [["K", "2e", 0.079, 0.25, 0.18], ["Bi", "2e", 0.5667, 0.25, 0.1509], ["Sn", "2e", 0.3012, 0.25, 0.5435], ["S", "2e", 0.254, 0.25, 0.95], ["S", "2e", 0.5846, 0.25, 0.7362], ["S", "2e", 0.8516, 0.25, 0.3722]], "relaxed_in": "r²SCAN+rVV10", "starting_structure": "a calculated one from the Alexandria database"}, "values": {"mean_charges_e": {"K": 0.82, "Bi": 1.35, "Sn": 0.97, "S": -1.05}, "charges_of_unlike_sites_e": {"S1": -1.07, "S2": -1.06, "S3": -1.02}, "mean_basin_volumes_Å3": {"K": 21.5, "Bi": 21.4, "Sn": 28.8, "S": 31.9}}, "ground_state": {"method": "r²SCAN+rVV10", "program": "our DFT code", "energy_above_hull_meV_per_atom": 43, "magnetic_order": "none"}, "notes_on_the_results": {"notes": ["The remaining notes are on the crystal's structure and ground state.", "The crystal's relaxation moved far from the starting structure."]}, "run_times": {"this_property": ["Our DFT code, r²SCAN+rVV10 single point with Bader charges (12 atoms, 120 k-points): 11 s on 16 vCPUs (Intel Xeon)."]}}